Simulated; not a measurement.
{"formula": "AlSe", "space_group": "P6_3mc", "property": "spin–orbit splittings at the band edges", "method": {"name": "r²SCAN with spin–orbit coupling", "program": "dft", "known_error": "In our tests on 11 semiconductors with no atom heavier than tellurium, r²SCAN's split-off energies were typically 5% under the measured ones (in Carrier and Wei, arXiv:cond-mat/0403409), while its gaps are usually too narrow, and its spin splittings have had only one test against measurement (Sakano et al., arXiv:1205.3005)."}, "notes": ["The bands, and so the gap, were made self-consistent with spin–orbit coupling, with no atom moved.", "The remaining notes are on the crystal's structure and ground state.", "The gap in r²SCAN+rVV10 is typically 20 to 30% too narrow, by our tests."], "caution": "The crystal's structure or ground state is in some doubt; see the notes after the results.", "values": {"r²SCAN_gap_without_the_coupling_eV": 1.5, "r²SCAN_gap_with_the_coupling_eV": 1.48, "valence_top_at": "Γ", "conduction_bottom_at": "M", "valence_spin_splitting_meV": 0, "valence_spin_splitting_coefficient_α_eV_Å": "under 0.05", "conduction_spin_splitting_meV": 0, "conduction_spin_splitting_coefficient_α_eV_Å": "under 0.05"}, "structure": {"cell": {"a": 3.746, "c": 32.928}, "sites": [["Al", "2a", 0, 0, 0], ["Al", "2a", 0, 0, 0.0783], ["Al", "2b", "1/3", "2/3", 0.2503], ["Al", "2b", "1/3", "2/3", 0.3286], ["Se", "2a", 0, 0, 0.2155], ["Se", "2a", 0, 0, 0.3634], ["Se", "2b", "1/3", "2/3", 0.1131], ["Se", "2b", "1/3", "2/3", 0.9652]], "relaxed_in": "r²SCAN+rVV10", "starting_structure": "a guess, made by putting other elements into another crystal's structure, and relaxing or resizing it with learned potentials"}, "ground_state": {"method": "r²SCAN+rVV10", "program": "dft", "energy_above_hull_meV_per_atom": 11, "magnetic_order": "none"}, "notes_on_the_results": {"notes": ["Without the coupling, neither edge is a threefold level that lies clear of the other bands, so no split-off energy is given.", "Spins at the valence edge: the band's two branches lie within 1 meV of each other. Near Γ they have no splitting that is linear in k, or one with a coefficient under 0.05 eV Å. The fit gives about 0.005, which is too small to be resolved here.", "Spins at the conduction edge: the band's two branches lie within 1 meV of each other. Near M they have no splitting that is linear in k, or one with a coefficient under 0.05 eV Å. The fit gives about 0.011, which is too small to be resolved here.", "The remaining notes are on the crystal's structure and ground state.", "The crystal's relaxation moved far from the starting structure."]}, "run_times": {"this_property": ["r²SCAN single point, 2 runs (16 atoms): 11 s (36 k-points) and 22 s (200 k-points) on 4 vCPUs (AMD EPYC).", "r²SCAN single point with band energies (16 atoms, 36 k-points, bands at 42 k-points): 8 s on 16 vCPUs (AMD EPYC).", "r²SCAN single point with band energies, 2 runs (16 atoms, 36 k-points): 16 s (bands at 10 k-points) and 27 s (bands at 32 k-points) on 4 vCPUs (AMD EPYC).", "r²SCAN+SOC single point with band energies (16 atoms, 36 k-points, with a search for the band edges over many further k-points): 45 s on 16 vCPUs (AMD EPYC).", "Together these used 19 vCPU-minutes."]}}